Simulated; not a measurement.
{"formula": "LiCN", "space_group": "Pnma", "property": "relaxed structure and formation energy", "method": {"name": "r²SCAN", "program": "dft", "known_error": "On compounds other than oxides and halides in our tests, it missed measured formation enthalpies by 0.06 eV per atom and volumes by 1.6% on average. Its competing phases and elements may have used any of our builds. Put on one zero, their energies agreed within 0.13 meV per atom in nine of ten, but about one magnetic run in fifty ended in another state."}, "notes": ["A learned potential took the relaxation's first steps, and DFT finished it. No distortion of lower symmetry was looked for, except any that an order of spins or orbitals brings, so the crystal may be unstable against one.", "The hull is built from a list of measured and predicted phases of these elements, in the same method. Most of those were relaxed by a learned potential and then loosely by DFT, which in a few left the potential's cell as it was.", "The formation energy is relative to bcc Li, graphite and N₂ molecules.", "Our list of phases has no other structure of this formula, so none was compared.", "The gap in r²SCAN is typically 20 to 30% too narrow, by our tests."], "structure": {"cell": {"a": 8.694, "b": 3.66, "c": 6.582}, "sites": [["Li", "4c", 0.1241, 0.25, 0.024], ["C", "4c", 0.3062, 0.25, 0.2387], ["N", "4c", 0.4052, 0.25, 0.3585]], "relaxed_in": "r²SCAN", "before_relaxation": {"source": "a measured one from the Crystallography Open Database", "space_group": "Pnma", "cell": {"a": 8.73, "b": 3.73, "c": 6.52}, "sites": [["Li", "4c", 0.126, 0.25, 0.029], ["C", "4c", 0.31, 0.25, 0.239], ["N", "4c", 0.406, 0.25, 0.358]]}}, "values": {"formation_energy_eV_per_atom": -0.33, "energy_above_hull_meV_per_atom": 308, "cohesive_energy_eV_per_atom": 4.99, "band_gap_eV": 6.12, "gap_is_direct": true, "least_direct_gap_eV": 6.12, "density_g_per_cm3": 1.05, "volume_Å3_per_atom": 17.46, "magnetic_order": "none", "dimensions_of_bonding": 3, "is_polar": false, "nearest_neighbours_Å": {"C–N": 1.17, "Li–N": 2.05}, "neighbours": {"Li": "3 N (1 at 2.05 and 2 at 2.15 Å) and 1 C at 2.12 Å [LiN₃C, with angles of 95, 115, 116 and 117°; 2 more C at 2.69 Å]", "C": "1 N at 1.17 Å and 1 Li at 2.12 Å", "N": "1 C at 1.17 Å and 3 Li (1 at 2.05 and 2 at 2.15 Å)"}, "shortest_distances_of_other_pairs_Å": {"Li–Li": 2.85}, "lowest_mixture_of_other_formulas": [{"formula": "Li2CN2", "space_group": "I4/mmm", "share_of_atoms": 0.833, "formation_energy_eV_per_atom": -0.765, "structure_is_from": "the Materials Project"}, {"formula": "C", "share_of_atoms": 0.167}], "energy_above_that_mixture_meV_per_atom": 308}, "measured": ["Measured at an unlisted temperature: a = 8.730 Å, b = 3.730 Å and c = 6.520 Å (Wyckoff, Crystal Structures, volume 1, 1963; COD 9008984). The relaxed volume is 1.4% smaller. In the measured cell, the relaxed fractional coordinates put every atom within 0.04 Å of its measured place.", "Measured: density 1.0755 g/cm³ (orthorhombic).", "Measured: density 1.075 g/cm³ (298 K).", "Measured: formation enthalpy -121 kJ/mol.", "Measured: formation enthalpy -0.418 eV/atom.", "Measured: volume 17.69 Å³/atom (diffraction)."], "notes_on_the_results": {"notes": ["Through its 3 N, Li shares edges with 2 Li, and corners with 2 Li (Li–N–Li 117°). That count leaves out C.", "The relaxed crystal is itself among the listed phases, one from the Materials Project, and the Materials Project or the COD lists a sample in its space group.", "No moments survive from a start with parallel spins.", "The band gap is direct, at Γ."]}, "run_times": {"relaxation_and_ground_state": ["r²SCAN single point, 2 runs (12 atoms): 5 s (48 k-points, spin-polarised) and 14 s (168 k-points) on 4 vCPUs (Intel Xeon).", "r²SCAN relaxation (12 atoms, 48 k-points, 9 steps): 20 s on 4 vCPUs (Intel Xeon Platinum 8175M).", "r²SCAN single point with band energies, 2 runs (12 atoms, 48 k-points): 3 s (bands at 16 k-points) and 11 s (bands at 90 k-points) on 4 vCPUs (Intel Xeon 6975P-C).", "Together these used 3.5 vCPU-minutes."]}}